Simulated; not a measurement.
{"formula": "Ba2LuFeO6", "space_group": "Fm-3m", "property": "lattice thermal conductivity", "of": {"temperature_K": 300}, "method": {"name": "the phonons' Boltzmann equation with three-phonon, four-phonon and isotope scattering but none by spins, and wave-like tunnelling between branches, on forces from r²SCAN+U", "program": "The DFT code, phono3py 4.13 and FourPhonon 1.3, with our own scripts for the force constants", "known_error": "In our test of r²SCAN near 300 K on 44 crystals that are bonded in three dimensions, it lay typically 13% above single crystals' measured values and 50% above polycrystals', and one in ten was off by a factor of 2. None of those was a metal or a magnet, or held hydrogen."}, "notes": ["The crystal is taken as perfectly ordered, and any mixing of its elements on one kind of site, as in a solid solution, would usually lower the conductivity, and greatly if their masses differ widely.", "The conductivity is a mean over directions, for the perfect lattice as it is at 0 K, whether or not that survives to this temperature.", "The force constants were fitted to the forces in 26 randomly displaced supercells, with Born charges found by perturbation theory with PBEsol+U, on the crystal as relaxed in that, with a U of 3.5 eV on Fe.", "The strongest bonds set the cubic forces' share, which says little of a loosely held atom.", "The carriers' medians are weighted by the heat that each mode carries, and that of the free path needn't be the product of the other two. These medians follow whichever modes still carry the heat, so more scattering can raise them.", "Branches are counted from the lowest at each wavevector.", "The phonons' mesh has 729 wavevectors, and a listed mode's share of the heat is that of all its equivalent wavevectors together. The modes nearest Γ also stand for the longer waves that the mesh misses, so their shares, and those of the lowest frequencies, depend on the mesh.", "Tunnelling between branches is in the conductivity, and is left out of the shares of the heat and of the medians.", "The heat capacity and the diffusivity too are the vibrations' alone.", "Wavevectors q are in the reciprocal axes of the conventional cell.", "The remaining notes are on the crystal's structure and ground state.", "In our tests on oxides, the gap in r²SCAN with a U missed measured ones by 0.5 eV on average, and was about as often too wide as too narrow.", "r²SCAN+U can choose the wrong magnetic order, or give one to a crystal that really has none."], "values": {"conductivity_W_per_m_K": 7.4, "isotopically_pure_conductivity_W_per_m_K": 7.5, "conductivity_in_100_nm_grains_W_per_m_K": 4.6, "frequency_below_which_heat_is_carried_in_100_nm_grains_cm-1": {"50%": 83, "90%": 227}, "percent_of_heat_by_the_lowest_three_branches_in_100_nm_grains": 59, "lattice_thermal_diffusivity_mm2_per_s": 2.9, "isochoric_heat_capacity_MJ_per_m3_K": 2.55, "heat_carriers": {"median_free_path_nm": 54, "median_speed_km_per_s": 2.9, "median_lifetime_ps": 15, "percent_of_heat_capacity_that_carries_half_the_heat": 0.69}, "frequency_below_which_heat_is_carried_cm-1": {"50%": 63, "90%": 191}, "percent_of_heat_by_frequency_cm-1": {"0 to 50": 38, "50 to 100": 35, "100 to 150": 10, "150 to 200": 9, "200 to 250": 4, "250 to 300": 1, "over 300": 5}, "percent_of_heat_by_branch": {"1": 22, "2": 22, "3": 30, "4": 1, "5": 1, "6": 1, "7 to 30": 24}, "modes_that_carry_the_most_heat": [{"branch": 3, "at": "q = (1/9, 1/9, 1/9)", "equivalent_wavevectors": 8, "frequency_cm-1": 46, "speed_km_per_s": 5.6, "lifetime_ps": 43, "percent_of_heat": 11.5}, {"branch": 2, "at": "q = (1/9, 1/9, 1/9)", "equivalent_wavevectors": 8, "frequency_cm-1": 27, "speed_km_per_s": 3.3, "lifetime_ps": 57, "percent_of_heat": 5.4}, {"branch": 1, "at": "q = (1/9, 1/9, 1/9)", "equivalent_wavevectors": 8, "frequency_cm-1": 27, "speed_km_per_s": 3.3, "lifetime_ps": 57, "percent_of_heat": 5.4}, {"branch": 3, "at": "q = (2/9, 0, 0)", "equivalent_wavevectors": 6, "frequency_cm-1": 53, "speed_km_per_s": 5.5, "lifetime_ps": 30, "percent_of_heat": 5.4}, {"branch": 3, "at": "q = (1/3, 1/9, 1/9)", "equivalent_wavevectors": 24, "frequency_cm-1": 84, "speed_km_per_s": 4.6, "lifetime_ps": 14, "percent_of_heat": 5.3}, {"branch": 3, "at": "q = (2/9, 2/9, 0)", "equivalent_wavevectors": 12, "frequency_cm-1": 73, "speed_km_per_s": 5.0, "lifetime_ps": 19, "percent_of_heat": 4.6}, {"branch": 1, "at": "q = (1/3, 1/9, 1/9)", "equivalent_wavevectors": 24, "frequency_cm-1": 49, "speed_km_per_s": 2.9, "lifetime_ps": 19, "percent_of_heat": 2.7}, {"branch": 2, "at": "q = (1/3, 1/9, 1/9)", "equivalent_wavevectors": 24, "frequency_cm-1": 49, "speed_km_per_s": 2.8, "lifetime_ps": 20, "percent_of_heat": 2.7}], "heat_capacity_weighted_anharmonic_linewidth_percent_of_frequency": 1.7, "cubic_forces_at_classical_thermal_displacements_percent_of_harmonic": 15, "four_phonon_percent_of_heat_carrying_phonons_scattering": 5, "tunnelling_percent_of_conductivity": 3}, "structure": {"cell": {"a": 8.135}, "sites": [["Ba", "8c", 0.25, 0.25, 0.25], ["Lu", "4a", 0, 0, 0], ["Fe", "4b", 0.5, 0.5, 0.5], ["O", "24e", 0.2679, 0, 0]], "relaxed_in": "r²SCAN+U (U = 2.5 eV on Fe)", "starting_structure": "a calculated one from the Alexandria database"}, "ground_state": {"method": "r²SCAN+U", "program": "dft", "energy_above_hull_meV_per_atom": 6, "magnetic_order": "antiferromagnetic"}, "notes_on_the_results": {"notes": ["The forces are those of the antiferromagnetic state that was calculated, at 0 K. Its spins then have less symmetry than the crystal, so the fit averages the force constants over their domains, and misses the harmonic forces by 1.6%. Heat that the spins carry is left out, and so is their scattering of phonons. That scattering would lower the lattice's part, above all where the spins are disordered. In our test at 300 K, MnF₂, MnO and MnTe, and NiO and Fe₂O₃ with a U, came out at 0.7 to 1.4 times their measured conductivities, but Cr₂O₃ at 3.4 times.", "The conductivity would be 5% higher without four-phonon scattering, and 1% higher in the relaxation-time approximation.", "Our own correction for the longest sound waves, which phono3py's mesh samples poorly, gives 16% of the conductivity.", "The grains' walls are taken to scatter every phonon. The conductivity in grains includes 0.22 W/(m K) of tunnelling, which was calculated again with the walls' scattering added to the modes' widths.", "By the fitted force constants, the lowest optical mode at Γ is 124 cm⁻¹, with 100% of its kinetic energy on Ba; and the lowest mode of the waves that double the cell, at L, is 86 cm⁻¹, moving the atoms mostly across the wavevector, with 65% of its kinetic energy on Ba and 32% on Lu. A mode can be low because its atoms are heavy, so these shares needn't show which atom is held most loosely.", "A separate calculation of its harmonic spectrum, by frozen waves, found no imaginary mode at its own wavevectors."]}, "run_times": {"this_property": ["Drawing of randomly displaced supercells: 1 s on 4 vCPUs (AMD EPYC).", "r²SCAN+U single point, 30 runs (spin-polarised): from 16 s (60 atoms, 2×2×2 k-mesh) to 98 s (100 atoms, 2×2×2 k-mesh) on 16 vCPUs, summing to 23 min.", "PBEsol+U single point, 2 runs (20 atoms, spin-polarised): 19 s (32 k-points) and 43 s (196 k-points) on 4 vCPUs (Intel Xeon).", "PBEsol+U relaxation (20 atoms, 32 k-points, spin-polarised, 5 steps): 37 s on 4 vCPUs (Intel Xeon).", "PBEsol+U single point with band energies, 2 runs (20 atoms, 196 k-points, spin-polarised): 8 s (bands at 22 k-points) and 32 s (bands at 47 k-points) on 16 vCPUs.", "PBEsol+U DFPT permittivity and Born charges with their ground state (20 atoms, 108 k-points, further k-points of its own for the field's response, spin-polarised): 3.5 min on 16 vCPUs (Intel Xeon).", "phono3py and FourPhonon, phonon Boltzmann transport with three-phonon scattering and randomly sampled four-phonon processes, after a fit of force constants to given forces (10 atoms, 729 three-phonon q-points): 63 s on 16 vCPUs (AMD EPYC).", "Together these used 7.7 vCPU-hours."]}}